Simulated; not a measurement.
{"formula": "CsNiUTe3", "space_group": "Cmcm", "property": "altermagnetism and spin splitting", "method": {"name": "r²SCAN+rVV10", "program": "dft", "known_error": "Its classing of a given order agreed with a second analysis for all 137 antiferromagnets in our tests, so it is as sure as the calculated order and structure."}, "notes": ["In the calculated order, spins are opposed in all of the Ni–U pairs at 3.61 Å and in none of the Ni–Ni pairs at 4.24 Å. The real crystal's pattern can be another.", "The values leave out spin–orbit coupling.", "The remaining notes are on the crystal's structure and ground state.", "A partly filled 5f shell has several states in r²SCAN, and a calculation can end in one that is up to 0.1 eV per atom above the lowest, with another gap and another ranking of the magnetic orders. In our tests, r²SCAN's volumes for metals with moments on uranium ran from 4% too small to 7% too large.", "The moments on uranium are the spins alone, without the orbital moment, which opposes the spin and is usually as large or larger. The real moments on uranium, and their order, may be quite different, and in many such metals they vanish.", "DFT can miss strong correlation in the 5f bands of uranium, so the real states at the Fermi level may be quite different.", "r²SCAN+rVV10 can give a metal moments that are too large, or that the real one lacks, and can choose the wrong order."], "caution": "The crystal's structure or ground state is in some doubt; see the notes after the results.", "structure": {"cell": {"a": 4.244, "b": 16.829, "c": 11.428}, "sites": [["Cs", "4c", 0, 0.2614, 0.25], ["Ni", "4c", 0, 0.535, 0.25], ["U", "4a", 0, 0, 0], ["Te", "4c", 0, 0.9465, 0.25], ["Te", "8f", 0, 0.3769, 0.5651]], "relaxed_in": "r²SCAN+rVV10", "starting_structure": "a guess, made by putting other elements into another crystal's structure, and relaxing or resizing it with learned potentials"}, "values": {"is_altermagnet": false, "largest_spin_moment_within_a_sphere_μB": 2.19, "best_other_order_less_best_altermagnet_meV_per_magnetic_atom": -35}, "ground_state": {"method": "r²SCAN+rVV10", "program": "dft", "energy_above_hull_meV_per_atom": 6, "magnetic_order": "antiferromagnetic", "kind_of_order_is_decided_in_this_method": false}, "notes_on_the_results": {"notes": ["It isn't an altermagnet, since a translation takes one spin's atoms to the other's, which makes the two spins' bands the same at every k-point. Of the orders that were searched, the best altermagnet lies 35 meV per Ni or U atom higher. That compares the best order of each sort on the structure and k-points of the search's rougher runs, and so leaves out what each gains by relaxing.", "The remaining notes are on the crystal's structure and ground state.", "The magnetic order is undecided, since the lowest states are too close to rank with confidence."]}}